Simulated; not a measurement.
{"formula": "YbZnPb", "space_group": "P6_3mc", "property": "Seebeck coefficient against doping and temperature", "of": {"carriers": "electrons"}, "method": {"name": "Boltzmann equation at a constant relaxation time, on HSE06's bands with spin–orbit coupling, as our own script fitted them to its levels and r²SCAN's", "program": "The DFT code and BoltzTraP2 26.3.1", "known_error": "In our tests on five undoped semimetals at 300 K, it had the wrong sign in two, and missed the measured coefficients by 8 to 79 μV/K, while it gave another, Fe₂VAl, a false gap of about 1 eV. In later tests with the DFT code on ScAs and WSi₂, whose bands overlap by over 1 eV, it had the right signs, and missed their small coefficients by up to 7 μV/K. Our only test on a doped crystal whose bands overlap by over 0.1 eV in r²SCAN was Cu₃SbSe₄, which is really a semiconductor, and there it missed measured coefficients by up to 370 μV/K."}, "notes": ["Each mass is that of one parabolic band with as many electrons and the same conductivity or Seebeck coefficient. Those are of the electrons alone, and count the undoped crystal's own among them.", "The values without an axis are for grains of all orientations side by side.", "While one sign of carrier conducts, the coefficient depends on how the relaxation time changes with energy, and not on its length. The second set of values has scattering in proportion to the density of states, which in doped crystals missed measurements by more, nearly always falling short, and sometimes had the wrong sign. Among undoped semimetals it had the measured sign in CoSi, NbP, NbAs, TaAs and ScAs, but on r²SCAN's bands not in Fe₂VAl.", "Doping only moves the Fermi level in the static crystal's bands, which is crude at 10²¹ per cm³. Phonon drag and polarons are left out, and whether the crystal can be so doped or so heated isn't calculated.", "The remaining notes are on the crystal's structure and ground state.", "r²SCAN binds trivalent Yb too weakly, by about 0.6 eV for each Yb atom beyond its usual error, and divalent YbCl₂ by 0.4, in our tests against measurement. It also puts Yb's filled 4f levels too high, which narrows the gap of a compound of divalent Yb or closes it."], "caution": "Some of these results are doubtful; see the notes after them.", "structure": {"cell": {"a": 4.711, "c": 7.506}, "sites": [["Yb", "2a", 0, 0, 0], ["Zn", "2b", "1/3", "2/3", 0.1854], ["Pb", "2b", "1/3", "2/3", 0.777]], "relaxed_in": "r²SCAN", "starting_structure": "a calculated one from the Materials Project"}, "values": {"seebeck_coefficient_microvolt_per_K": null}, "ground_state": {"method": "r²SCAN", "program": "dft", "energy_above_hull_meV_per_atom": 0, "magnetic_order": "none"}, "notes_on_the_results": {"notes": ["The fit to HSE06's levels misses by more than our check allows. The interpolation misses further points by about 14 meV, which is more than our check allows. So the figures are only a guide, and aren't counted as this crystal's values.", "The bands are r²SCAN's, corrected by a fit to HSE06's own levels at 62 k-points. Near the edges the fit misses a point that is left out of it by about 54 meV, on average.", "The bands have an overlap of 0.89 eV, against an overlap of 0.44 eV in r²SCAN with spin–orbit coupling. A narrow gap or an overlap can change much with the method, and these results with it. HSE06 places f bands only roughly, so these results would be unreliable if the narrow f bands of Yb lay near a band edge, which this calculation doesn't tell.", "Within 0.3 eV of their bottom, the conduction bands have minima at M (3 valleys). Near the valence band's top the fit misses one of HSE06's own levels by 140 meV. Near the conduction band's bottom the fit misses one of HSE06's own levels by 63 meV, so a valley there may be only the fit's, and the electrons' masses and coefficients may be well off. Valleys with a barrier of under 15 meV between them count as one.", "BoltzTraP2 interpolated the bands from 645 k-points that symmetry leaves distinct, and misses further points in and around the overlap by about 14 meV.", "If the real crystal has a gap, even HSE06 may leave it too narrow or closed, since the structure was relaxed without one, which can move the bonds that set it.", "The undoped crystal's own electrons and holes change the coefficient by 10 μV/K or more up to 10²¹ per cm³ at 300 K, up to 10²¹ at 600 K and up to 10²¹ at 900 K, and the second set's often at heavier doping and lower temperature too. Those values hang on the overlap, and on giving electrons and holes the same relaxation time.", "The undoped values hang on the overlap, and the coefficient above all on the assumption that electrons and holes have the same relaxation time. At 300, 600 and 900 K the two sets disagree even in its sign, so the bands alone don't settle it.", "The highest power factor is sought among the dopings of 10¹⁷ to 10²¹ per cm³ that give the coefficient the carriers' own sign, and leave the Fermi level within 0.5 eV of the overlap. At 600 and 900 K it is still rising at one of those limits. At 300, 600 and 900 K its coefficient is under 100 μV/K in size, so the carriers' own conduction of heat would leave a poor thermoelectric.", "The remaining notes are on the crystal's structure and ground state.", "Learned potentials relaxed some other structures of this formula and put them higher, and DFT didn't calculate them, so one may still be lower.", "Spin–orbit coupling takes the ground state's density of states at the Fermi level from 0.25 to 0.83 per eV per atom. So large a change may come from a sharp peak, and is then unreliable."]}, "run_times": {"this_property": ["r²SCAN+SOC single point with band energies, 11 runs (6 atoms, 486 k-points): from 12 s (bands at 4 k-points) to 37 s (bands at 123 k-points) on 16 vCPUs (AMD EPYC), summing to 4.8 min.", "Gaussian-process model of a hybrid's correction to the bands, 5 runs: 2 to 5 s each on 4 vCPUs (AMD EPYC), summing to 14 s.", "HSE06+SOC single point with band energies, 4 runs (6 atoms, 48 k-points, light settings): from 6.8 min (bands at 12 k-points) to 9.7 min (bands at 18 k-points) on 16 vCPUs (AMD EPYC), summing to 31 min.", "BoltzTraP2, band interpolation and Boltzmann transport (6 atoms, 28 bands, 645 irreducible k-points): 34 s on 4 vCPUs (AMD EPYC).", "BoltzTraP2, band interpolation and search for valleys (6 atoms, 28 bands, 645 irreducible k-points): 21 s on 4 vCPUs (AMD EPYC).", "Together these used 9.7 vCPU-hours."]}}